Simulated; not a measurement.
{"formula": "CaPO3F·2H2O", "space_group": "P-1", "property": "one free layer's structure and bands, and the energy to peel it off the crystal", "method": {"name": "r²SCAN+rVV10, with HSE06 for the gap that is marked so", "program": "dft", "known_error": "In our tests its exfoliation energies lay within the wide scatter of measurements for three crystals and 35% under the one measurement for a fourth, the gaps of 11 monolayers were on average a fifth narrower than tunnelling spectra give on a substrate (which itself narrows them), and the ionisation energies of three dichalcogenides were within 0.15 eV of the usual values on a substrate, so that with the narrow gaps their affinities came out 0.4 to 0.6 eV too large, while wide-gap BN's ionisation energy was 1.5 eV too small. Those tests were all without HSE06."}, "notes": ["The layers touch through hydrogen atoms and may be held by hydrogen bonds, which hold none of the crystals in our tests.", "Here k is in the reciprocal vectors of the layer's cell.", "The layer's values leave out spin–orbit coupling.", "The shortest contact between the crystal's layers is H–O.", "The layer was relaxed with about 14 Å of vacuum between its images, keeping its symmetry, and wasn't tested for distortions or unstable vibrations.", "The space group and the ground state are the bulk crystal's, as are the sizes of the errors in the later notes, though their warnings about the method hold for the layer too.", "The remaining notes are on the crystal's structure and ground state.", "The gap in r²SCAN+rVV10 is typically 20 to 30% too narrow, by our tests."], "caution": "Some of these results are doubtful; see the notes after them.", "values": {"exfoliation_energy_meV_per_Å2": null, "exfoliation_energy_without_relaxing_the_layer_meV_per_Å2": 57.6, "layer_band_gap_eV": null, "layer_spacing_in_the_crystal_Å": 7.63, "shortest_contact_between_layers_Å": 1.71}, "structure": {"free_layer": {"layer_group_in_its_standard_setting": "p-1", "cell": {"a": 5.548, "b": 5.917, "gamma": 112.29}, "columns": ["element", "x", "y", "height_Å"], "atoms": [["Ca", 0.0313, 0.7557, -1.171], ["Ca", 0.9687, 0.2443, 1.171], ["H", 0.8624, 0.9146, -3.688], ["H", 0.8046, 0.4322, -3.443], ["H", 0.0253, 0.3569, -3.019], ["H", 0.7058, 0.9821, -2.542], ["H", 0.2942, 0.0178, 2.542], ["H", 0.9747, 0.6431, 3.019], ["H", 0.1954, 0.5678, 3.443], ["H", 0.1376, 0.0854, 3.688], ["P", 0.4836, 0.2333, -1.173], ["P", 0.5164, 0.7667, 1.173], ["O", 0.9875, 0.5011, -3.221], ["O", 0.8798, 0.977, -2.791], ["O", 0.452, 0.024, -2.12], ["O", 0.749, 0.3526, -0.538], ["O", 0.2533, 0.1635, -0.245], ["O", 0.7467, 0.8365, 0.245], ["O", 0.251, 0.6474, 0.538], ["O", 0.548, 0.976, 2.12], ["O", 0.1202, 0.023, 2.791], ["O", 0.0125, 0.4989, 3.221], ["F", 0.4653, 0.4463, -2.111], ["F", 0.5347, 0.5537, 2.111]], "relaxed_in": "r²SCAN+rVV10"}, "bulk_crystal": {"cell": {"a": 5.702, "b": 5.96, "c": 8.252, "alpha": 109.26, "beta": 92.33, "gamma": 113.85}, "sites": [["Ca", "2i", 0.0251, 0.3282, 0.1493], ["H", "2i", 0.1129, 0.8656, 0.3668], ["H", "2i", 0.1937, 0.7764, 0.5101], ["H", "2i", 0.2255, 0.2943, 0.4785], ["H", "2i", 0.394, 0.2122, 0.3395], ["P", "2i", 0.4445, 0.1494, 0.8469], ["O", "2i", 0.0804, 0.7103, 0.3949], ["O", "2i", 0.2528, 0.1493, 0.967], ["O", "2i", 0.2238, 0.2152, 0.3549], ["O", "2i", 0.2692, 0.6963, 0.0671], ["O", "2i", 0.3601, 0.8678, 0.7162], ["F", "2i", 0.4128, 0.3066, 0.7306]], "relaxed_in": "r²SCAN+rVV10", "starting_structure": "a measured one from the Crystallography Open Database"}}, "ground_state": {"method": "r²SCAN+rVV10", "program": "dft", "energy_above_hull_meV_per_atom": 27, "magnetic_order": "none"}, "notes_on_the_results": {"notes": ["The state of the free layer is in doubt, since its cell was still changing at our limit on its steps. So the relaxed layer's figures are unreliable, and none is given as a value. Its structure is given as its runs left it.", "The layer changes its shape when it's freed, with atoms moving by up to 0.9 Å.", "The layer's gap comes out indirect, with its valence top at a point near k = (0.08, 0.21) and its conduction bottom at Γ, but by under 0.1 eV, too little for the method to settle.", "In HSE06, by the DFT code, at the same positions and without spin–orbit coupling, the layer's gap is 6.13 eV, direct or nearly so. The crystal's gap in HSE06 is 7.20 eV.", "The lowest empty level lies so near the vacuum's that it may be a diffuse state, which spreads out from the layer's faces. Its depth, and so the gap and the affinity, can depend much on the functional."]}, "run_times": {"this_property": ["r²SCAN+rVV10 single point, 15 runs (24 atoms): from 7 s (4×4×4 k-mesh) to 10 s (16 k-points, cell with vacuum) on 16 vCPUs (AMD EPYC), summing to 2.0 min.", "r²SCAN+rVV10 relaxation in a fixed cell, 16 runs (24 atoms): from 10 s (16 k-points, cell with vacuum, 4 steps) to 26 s (16 k-points, cell with vacuum, 17 steps) on 16 vCPUs (AMD EPYC), summing to 4.0 min.", "r²SCAN+rVV10 single point with band energies, 2 runs (24 atoms, 16 k-points, cell with vacuum): 17 s (bands at 45 k-points) and 36 s (bands at 79 k-points) on 16 vCPUs (AMD EPYC).", "HSE06 single point with band energies (24 atoms, 12 k-points, bands at 3 k-points, cell with vacuum): 17 s on 32 vCPUs (AMD EPYC).", "HSE06 single point with band energies (24 atoms, 24 k-points, bands at 2 k-points): 17 s on 16 vCPUs (AMD EPYC).", "Together these used 2.1 vCPU-hours."]}}